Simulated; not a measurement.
{"formula": "MgRhGe", "space_group": "I4/mmm", "property": "optical response and colour of a metal", "method": {"name": "r²SCAN", "program": "dft", "known_error": "In our tests on 21 metals, its reflectance near 633 nm missed the measured one by 4 percentage points in the median, but by 19 to 28 in copper, TiN and AuAl₂, and in an earlier test by 38 in VN."}, "notes": ["The spectrum is that of independent particles, without local fields or spin–orbit coupling. The free electrons' damping isn't calculated, but taken as 0.1 eV. The transitions between bands are smeared by 0.1 eV, and their lifetimes, which would smooth peaks and dips, are left out.", "A reflectance is a flat surface's at normal incidence, and the colour is that of its mirror reflection in daylight. They and ε are means over polarisations. The film is free-standing and has that mean ε, and the sunlight is AM1.5G. The sphere is far smaller than the wavelength, and a value for a range is a mean over photon energy. The dip is the lowest clear local minimum from 390 to 750 nm, and its place is only rough.", "The lowest plasmon is taken as the first energy at which ε₁ rises through zero with an ε₂ under 2, or under 5 if that zero is sharp. The strongest peak of energy loss can lie far higher. Over 8 eV ε₁ often grazes zero, so the plasmon can be many eV wide, and another zero could have counted. Its energy hasn't been tested against measurement."], "caution": "The crystal's structure or ground state is in some doubt; see the notes after the results.", "values": {"unscreened_plasma_energy_of_free_electrons_eV": 4.63, "least_unscreened_plasma_energy_over_polarisations_eV": 3.97, "polarisation_of_plasmon_and_onset": "across c", "lowest_plasmon_eV": 16.65, "interband_onset_eV": null, "reflectance_percent": {"450 nm": 49, "550 nm": 44, "633 nm": 51, "650 nm": 51}, "permittivity_at_633_nm": {"ε1": 1.3, "ε2": 18}, "dip_in_reflectance": {"wavelength_nm": 550, "reflectance_percent": 44}, "interband_ε2": {"0.5 eV": 28, "0.75 eV": 21, "1 eV": 11, "1.25 eV": 14, "1.5 eV": 17, "2 eV": 17, "3 eV": 15, "5 eV": 7.8}, "colour_CIELAB": {"L*": 74, "a*": 5, "b*": -3, "C*": 6}, "sunlight_absorbed_by_an_opaque_piece_percent": 48, "daylight_through_a_10_nm_film_percent": 29, "width_of_hyperbolic_range_eV": 0.0, "absorption_of_a_small_sphere_in_water_um2_per_um3": {"400 to 700 nm": 15, "700 to 1350 nm": 7.4}, "mean_interband_ε2_from_800_to_2500_nm": 17}, "structure": {"cell": {"a": 4.077, "c": 12.249}, "sites": [["Mg", "4e", 0, 0, 0.1491], ["Rh", "4c", 0, 0.5, 0], ["Ge", "4e", 0, 0, 0.3765]], "relaxed_in": "r²SCAN", "starting_structure": "a calculated one from the Alexandria database"}, "ground_state": {"method": "r²SCAN", "program": "dft", "energy_above_hull_meV_per_atom": 37, "magnetic_order": "none"}, "notes_on_the_results": {"notes": ["The free electrons' plasma energy is 4.63 eV (4.9 across c and 4.0 along c). The plasmon is given for light polarised across c, where the crystal conducts best. That polarisation's ε₁ first rises through zero at 1.17 eV, but with an ε₂ of 13 that is too damped to count as a plasmon. The lowest zero that is sharp, or has little loss, is the plasmon at 16.65 eV.", "Up to 8 eV, the mean ε₂ of the transitions between bands has local peaks of 28 at 0.5 eV, 19 at 1.8 eV and 7.8 at 5.0 eV. For light polarised across c, the ε₂ of the transitions between bands is already over 1 at 0.3 eV, the lowest energy that is looked at, so no onset is given. A clear window, in which it stays under 1 just above the plasmon, is looked for only where the plasmon lies under 5 eV.", "At 633 nm, depending on the polarisation, it reflects 51% across c and 49% along c, a contrast of 2 points.", "Between 0.5 and 5 eV, a small sphere of it in water absorbs with its most prominent peak at 4.27 eV, where its cross-section for each volume is 70 μm² per μm³ and ε is −1.9 + 4.4i for the polarisation that absorbs most. The sphere's plasmon needs ε₁ near −3.5 and a small ε₂.", "From 5.07 eV to 6.89 eV, ε₁ is negative for one polarisation and positive for another, and that is the widest of several such stretches. But to count as hyperbolic it has to be larger in size than ε₂ in both, and no such range is 0.05 eV wide. Within that stretch it comes nearest at 5.43 eV, where ε is 1.4 + 6.2i across c and −2.4 + 10i along c.", "The remaining notes are on the crystal's structure and ground state.", "The crystal lies 37 meV per atom above another structure of this formula, one from Alexandria in space group Pnma."]}, "run_times": {"this_property": ["r²SCAN single point with independent-particle optics (6 atoms, 576 k-points, 83 bands, k·p interpolation between the k-points): 60 s on 4 vCPUs (Intel Xeon)."]}}